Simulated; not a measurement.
{"formula": "CrPdAs", "space_group": "P-62m", "property": "plasma frequency and Fermi velocity", "method": {"name": "r²SCAN", "program": "The DFT code and BoltzTraP2 26.3.1", "known_error": "In our tests on 28 metals, its plasma frequencies missed the measured ones by 13% in the median and were mostly too high, most of all in the magnets Fe and FeSn, at 1.7 and 2.6 times the measured."}, "notes": ["BoltzTraP2 interpolated the bands from 140 irreducible k-points. The sums over the Fermi surface are at 300 K, without spin–orbit coupling. The plasma frequency is Drude's, unscreened. All electrons are taken to have one mean free path λ, which isn't calculated. Correlations that make electrons heavier are left out.", "These are the figures of the magnetic order that is given, and can change much with that order.", "The remaining notes are on the crystal's structure and ground state.", "r²SCAN puts the magnetic metals Cr, Fe and Co too low in energy beside many of their compounds, so one that has been made can seem unstable, most of all where that element is among its competing phases.", "r²SCAN can give a metal moments that are too large, or that the real one lacks, and can choose the wrong order.", "r²SCAN's large moments on Cr made several metals' volumes over 5% too large in our tests."], "values": {"plasma_frequency_eV": 2.49, "rms_fermi_velocity_1e5_m_per_s": 5.38, "resistivity_times_mean_free_path_1e-16_ohm_m2": 46.0, "lowest_plasma_frequency_eV": 2.14, "highest_plasma_frequency_eV": 3.07, "resistivity_times_mean_free_path_along_best_axis_1e-16_ohm_m2": 35.9, "resistivity_times_mean_free_path_along_worst_axis_1e-16_ohm_m2": 53.5, "spin_polarisation_of_current_percent": 4}, "structure": {"cell": {"a": 6.629, "c": 3.684}, "sites": [["Cr", "3f", 0.2707, 0, 0], ["Pd", "3g", 0.6146, 0, 0.5], ["As", "1b", 0, 0, 0.5], ["As", "2c", "1/3", "2/3", 0]], "relaxed_in": "r²SCAN", "starting_structure": "a calculated one from the Open Quantum Materials Database"}, "ground_state": {"method": "r²SCAN", "program": "dft", "energy_above_hull_meV_per_atom": 63, "magnetic_order": "ferromagnetic"}, "notes_on_the_results": {"notes": ["The plasma frequency is 2.14 eV in the ab plane and 3.07 along c, with a root mean square of 2.49.", "The resistivity times λ is 53.5 × 10⁻¹⁶ Ω m² in the ab plane and 35.9 along c, with a harmonic mean of 46.0.", "The mean plasma frequency is 1.79 eV for the majority spin and 1.73 eV for the minority spin, which add in squares. In these sums the two spins have 0.10 and 0.03 states per eV and atom, with root-mean-square velocities of 4.45 and 7.53 × 10⁵ m/s. With one relaxation time, the current's spin polarisation is 4%, in favour of the majority spin.", "The remaining notes are on the crystal's structure and ground state.", "Another structure of this formula, one from the Materials Project in space group P-62m too but with its atoms arranged differently, lies 62 meV per atom below the crystal."]}, "run_times": {"this_property": ["r²SCAN single point with band energies, 3 runs (9 atoms, 896 k-points, spin-polarised): from 26 s (bands at 56 k-points) to 50 s (bands at 320 k-points) on 16 vCPUs (Intel Xeon), summing to 1.7 min.", "BoltzTraP2, band interpolation and Boltzmann transport, 2 runs (9 atoms, 7 bands): 4 s (56 irreducible k-points) and 8 s (140 irreducible k-points) on 4 vCPUs (Intel Xeon).", "Together these used 28 vCPU-minutes."]}}